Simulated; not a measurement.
{"formula": "K5AgO2Cl2", "space_group": "Cmmm", "property": "effective masses", "method": {"name": "r²SCAN+rVV10 without spin–orbit coupling or phonons, as the bare bands' conductivity masses, averaged over each edge's carriers at 300 K", "program": "The DFT code and BoltzTraP2 26.3.1", "known_error": "In our tests against HSE06 with spin–orbit coupling, r²SCAN's mean masses were 8% off for the electrons of 12 semiconductors and 13% off for the holes of nine, which were mostly too light."}, "notes": ["A carrier's mass is the harmonic mean over directions.", "The distance to the next band is the least at one k-point, among the states within 0.1 eV of the edge.", "Coordinates of k are in the reciprocal axes of the conventional cell.", "The remaining notes are on the crystal's structure and ground state.", "r²SCAN+rVV10 puts Cu's and Ag's filled d levels too high, so such a compound's gap is typically 0.8 to 1.5 eV too narrow, and can close."], "values": {"electron_mass_mₑ": 0.58, "electron_masses_by_direction_mₑ": {"along a": 0.4, "along c": 0.69, "along b": 0.84}, "electron_density_of_states_mass_mₑ": 0.6, "effective_density_of_conduction_states_at_300_K_per_cm3": 1.2e+19, "conduction_bottom_at": "Γ", "distance_to_the_next_conduction_band_eV": 1.48, "hole_mass_mₑ": 2.8, "hole_masses_by_direction_mₑ": {"along c": 1.4, "along a": 4.6, "along b": 6.3}, "hole_density_of_states_mass_mₑ": 7.0, "effective_density_of_valence_states_at_300_K_per_cm3": 4.7e+20, "valence_top_at": "near k = (0.53, 0.13, 0)", "distance_to_the_next_valence_band_eV": 0.0}, "structure": {"cell": {"a": 9.004, "b": 10.494, "c": 5.209}, "sites": [["K", "2a", 0, 0, 0], ["K", "4e", 0.25, 0.25, 0], ["K", "4h", 0.28, 0, 0.5], ["Ag", "2b", 0.5, 0, 0], ["O", "4g", 0.2763, 0, 0], ["Cl", "4j", 0, 0.2011, 0.5]], "relaxed_in": "r²SCAN+rVV10", "starting_structure": "a calculated one, made by putting other elements into a structure from the Materials Project or the Crystallography Open Database and relaxing it with the learned potential PET-OMat"}, "ground_state": {"method": "r²SCAN+rVV10", "program": "dft", "energy_above_hull_meV_per_atom": 5, "magnetic_order": "none"}, "run_times": {"this_property": ["r²SCAN+rVV10 single point with band energies, 2 runs (10 atoms, 48 k-points): 10 s (bands at 1 k-point) and 14 s (bands at 45 k-points) on 4 vCPUs.", "r²SCAN+rVV10 single point with band energies, 4 runs (10 atoms, 48 k-points): from 7 s (bands at 255 k-points) to 13 s (bands at 320 k-points) on 16 vCPUs, summing to 38 s.", "BoltzTraP2, band interpolation and Boltzmann transport (10 atoms, 3 bands, 512 irreducible k-points): 4 s on 4 vCPUs (AMD EPYC).", "Together these used 12 vCPU-minutes."]}}